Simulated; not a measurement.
{"series": "Quadrupole couplings: pairs of H in oxygen vacancies in amorphous In–Zn oxide (In:Zn = 2:1)", "what_changes": "the site", "about": "These values are gathered from the members' own records, and the series may have further members that aren't given here. A pair of members is compared in the methods that have both. The methods disagree on it if two put it in opposite orders, each by more than any stated margin, and it's otherwise too close to tell if one is within that margin. Signs are counted likewise. A percentage is null where the mean size is within the margin. Agreement between methods doesn't show that they're right.", "quantities": [{"quantity": "the size of ²H's C_Q at an H on metal at charge 0, in MHz", "methods_and_checks": ["Plane-wave PAW DFT in VASP 6.6.1, with the potentials In_d, Ga_d_GW, Zn, O and H, at 450 eV, in a periodic amorphous cell of about 72 metal atoms, made self-consistent at the one k-point (¼, ¼, ¼). Each run begins with a rough one in PBEsol, which in a charged cell gives a BRMIX warning, as it starts from neutral atoms. Every run is a single point at a structure that r²SCAN relaxed in our DFT code, in a cell that a learned potential had quenched. A defect's structure is a minimum from a search about one site. It needn't be the lowest there, nor its charge the stable one. The cell has one defect for about 100 O, and a uniform background cancels any charge. Its O are matched to the perfect film's by the least movement, which also names any vacant site, and a distance from the defect is from the nearest of that site and its H. r²SCAN and LAK are meta-GGAs, and HSE06 is a screened hybrid. A quadrupole coupling, as NMR sees it, is C_Q = eQV_zz/h, where V_zz is the largest principal value in size of the electric field gradient at the nucleus, with the atoms at rest and no spin. η is that tensor's asymmetry, from 0 to 1, and near 1 the sign of C_Q means little. Q is 2.85783 for ²H, −25.58 for ¹⁷O, 772 for ¹¹⁵In, 107 for ⁷¹Ga and 122 for ⁶⁷Zn, in mb (Pyykkö, Mol. Phys. 116, 1328, 2018), the last good to 8%. The cores are frozen, so their polarisation is left out. The atoms described are any H, any hydroxyl's O, the nearest metal to any H on metal and, where electrons are trapped, the nearby metal or pair of metals whose spheres gain most s electrons in r²SCAN. Beside an H, those must also match the metals that hold the electrons in our DFT code. If that leaves no O or no metal, the most changed one is added, which is that within 4 Å whose 1s level the defect moves most, up or down. In, Ga and Zn count as bonded to O within 2.65, 2.35 and 2.5 Å, and to H within 2.45, 2.2 and 2.25, and H to O within 1.3. Against PySCF's r²SCAN with all electrons in 11 small molecules, the gradients at In, Ga and Zn were on average 10 to 12% too small with the usual potentials, and 2 to 4% with semicore ones, which free the next s and p shells. With either they were about 4% too small at O, and 3% too large at H. In four cells of amorphous InGaZnO₄, semicore potentials raised In's by 10%, Ga's by 9% and Zn's by 4%. No value here is corrected for that. In five defects' cells with the usual potentials, a cutoff of 600 eV or four k-points moved an element's in r²SCAN by under 1% on average. No larger cell was tried, and no second code has repeated a film. Against seven measured couplings of Zn, Ga and O in crystalline oxides and hydroxides, r²SCAN's median miss was 20%, which misses our bar of 15%, LAK's 20% and HSE06's 18%. r²SCAN's were 20 to 26% too small at three Ga, 43% at the one Zn, and up to 17% too large at three O. With semicore potentials, which we tried afterwards, its median miss was 18%. We found none at In or H, or in a film."], "members": [{"member": "cell 1, site 108, H 167 (InZn)", "r²SCAN": 0.058, "LAK": 0.06, "HSE06": 0.061}, {"member": "cell 1, site 108, H 168 (InZn)", "r²SCAN": 0.076, "LAK": 0.078, "HSE06": 0.079}, {"member": "cell 2, site 93, H 167 (In2)", "note": "Its form relaxes to another structure in HSE06.", "r²SCAN": 0.049, "LAK": 0.051, "HSE06": 0.05}, {"member": "cell 2, site 93, H 168 (In2)", "note": "Its form relaxes to another structure in HSE06.", "r²SCAN": 0.046, "LAK": 0.048, "HSE06": 0.047}, {"member": "cell 3, site 109, H 167 (In2)", "note": "Its form leaves a lasting rearrangement of the film.", "r²SCAN": 0.06, "LAK": 0.062, "HSE06": 0.061}, {"member": "cell 3, site 109, H 168 (In3)", "note": "Its form leaves a lasting rearrangement of the film.", "r²SCAN": 0.039, "LAK": 0.041, "HSE06": 0.04}, {"member": "cell 4, site 82, H 167 (InZn)", "note": "Its form leaves a lasting rearrangement of the film.", "r²SCAN": 0.058, "LAK": 0.059, "HSE06": 0.06}, {"member": "cell 4, site 82, H 168 (In2)", "note": "Its form leaves a lasting rearrangement of the film.", "r²SCAN": 0.053, "LAK": 0.055, "HSE06": 0.055}, {"member": "cell 5, site 156, H 167 (In2)", "r²SCAN": 0.059, "LAK": 0.062, "HSE06": 0.06}, {"member": "cell 5, site 156, H 168 (In2)", "r²SCAN": 0.055, "LAK": 0.058, "HSE06": 0.057}, {"member": "cell 6, site 77, H 167 (Zn2)", "r²SCAN": 0.064, "LAK": 0.066, "HSE06": 0.066}, {"member": "cell 6, site 77, H 168 (In)", "r²SCAN": 0.062, "LAK": 0.064, "HSE06": 0.062}, {"member": "cell 7, site 147, H 167 (In2)", "r²SCAN": 0.071, "LAK": 0.074, "HSE06": 0.073}, {"member": "cell 7, site 147, H 168 (In2)", "r²SCAN": 0.034, "LAK": 0.036, "HSE06": 0.035}, {"member": "cell 8, site 105, H 167 (In2)", "r²SCAN": 0.057, "LAK": 0.059, "HSE06": 0.059}, {"member": "cell 8, site 105, H 168 (In2)", "r²SCAN": 0.044, "LAK": 0.046, "HSE06": 0.044}], "agreement": {"margin": 0.002, "all methods": {"on_each_member's_sign": {"agree": 16, "disagree": 0}, "on_each_pair's_order": {"agree": 100, "disagree": 0, "too_close_to_tell": 20}}, "LAK against r²SCAN": {"on_each_member's_sign": {"agree": 16, "disagree": 0}, "on_each_pair's_order": {"agree": 103, "disagree": 0, "too_close_to_tell": 17}, "mean_difference": 0.00212, "mean_absolute_difference_as_percent_of_the_mean_size": 3.8, "mean_absolute_difference_in_changes_between_members_as_percent_of_their_mean_size": 3.5}, "HSE06 against r²SCAN": {"on_each_member's_sign": {"agree": 16, "disagree": 0}, "on_each_pair's_order": {"agree": 102, "disagree": 0, "too_close_to_tell": 18}, "mean_difference": 0.0015, "mean_absolute_difference_as_percent_of_the_mean_size": 2.7, "mean_absolute_difference_in_changes_between_members_as_percent_of_their_mean_size": 7.9}}}, {"quantity": "the size of ²H's C_Q at an H on metal at charge +2, in MHz", "methods_and_checks": ["Plane-wave PAW DFT in VASP 6.6.1, with the potentials In_d, Ga_d_GW, Zn, O and H, at 450 eV, in a periodic amorphous cell of about 72 metal atoms, made self-consistent at the one k-point (¼, ¼, ¼). Each run begins with a rough one in PBEsol, which in a charged cell gives a BRMIX warning, as it starts from neutral atoms. Every run is a single point at a structure that r²SCAN relaxed in our DFT code, in a cell that a learned potential had quenched. A defect's structure is a minimum from a search about one site. It needn't be the lowest there, nor its charge the stable one. The cell has one defect for about 100 O, and a uniform background cancels any charge. Its O are matched to the perfect film's by the least movement, which also names any vacant site, and a distance from the defect is from the nearest of that site and its H. r²SCAN and LAK are meta-GGAs, and HSE06 is a screened hybrid. A quadrupole coupling, as NMR sees it, is C_Q = eQV_zz/h, where V_zz is the largest principal value in size of the electric field gradient at the nucleus, with the atoms at rest and no spin. η is that tensor's asymmetry, from 0 to 1, and near 1 the sign of C_Q means little. Q is 2.85783 for ²H, −25.58 for ¹⁷O, 772 for ¹¹⁵In, 107 for ⁷¹Ga and 122 for ⁶⁷Zn, in mb (Pyykkö, Mol. Phys. 116, 1328, 2018), the last good to 8%. The cores are frozen, so their polarisation is left out. The atoms described are any H, any hydroxyl's O, the nearest metal to any H on metal and, where electrons are trapped, the nearby metal or pair of metals whose spheres gain most s electrons in r²SCAN. Beside an H, those must also match the metals that hold the electrons in our DFT code. If that leaves no O or no metal, the most changed one is added, which is that within 4 Å whose 1s level the defect moves most, up or down. In, Ga and Zn count as bonded to O within 2.65, 2.35 and 2.5 Å, and to H within 2.45, 2.2 and 2.25, and H to O within 1.3. Against PySCF's r²SCAN with all electrons in 11 small molecules, the gradients at In, Ga and Zn were on average 10 to 12% too small with the usual potentials, and 2 to 4% with semicore ones, which free the next s and p shells. With either they were about 4% too small at O, and 3% too large at H. In four cells of amorphous InGaZnO₄, semicore potentials raised In's by 10%, Ga's by 9% and Zn's by 4%. No value here is corrected for that. In five defects' cells with the usual potentials, a cutoff of 600 eV or four k-points moved an element's in r²SCAN by under 1% on average. No larger cell was tried, and no second code has repeated a film. Against seven measured couplings of Zn, Ga and O in crystalline oxides and hydroxides, r²SCAN's median miss was 20%, which misses our bar of 15%, LAK's 20% and HSE06's 18%. r²SCAN's were 20 to 26% too small at three Ga, 43% at the one Zn, and up to 17% too large at three O. With semicore potentials, which we tried afterwards, its median miss was 18%. We found none at In or H, or in a film."], "members": [{"member": "cell 1, site 108, H 167 (InZn)", "r²SCAN": 0.067, "LAK": 0.069, "HSE06": 0.069}, {"member": "cell 2, site 93, H 167 (In2)", "r²SCAN": 0.053, "LAK": 0.055, "HSE06": 0.054}, {"member": "cell 3, site 109, H 167 (In2)", "r²SCAN": 0.06, "LAK": 0.063, "HSE06": 0.062}, {"member": "cell 4, site 82, H 167 (InZn)", "note": "Its form leaves a lasting rearrangement of the film.", "r²SCAN": 0.04, "LAK": 0.041, "HSE06": 0.041}, {"member": "cell 5, site 156, H 167 (In2)", "r²SCAN": 0.063, "LAK": 0.066, "HSE06": 0.064}, {"member": "cell 6, site 77, H 167 (InZn)", "r²SCAN": 0.056, "LAK": 0.058, "HSE06": 0.059}, {"member": "cell 7, site 147, H 167 (In2)", "r²SCAN": 0.028, "LAK": 0.03, "HSE06": 0.03}, {"member": "cell 8, site 105, H 167 (In2)", "note": "Its form leaves a lasting rearrangement of the film.", "r²SCAN": 0.061, "LAK": 0.064, "HSE06": 0.063}], "agreement": {"margin": 0.002, "all methods": {"on_each_member's_sign": {"agree": 8, "disagree": 0}, "on_each_pair's_order": {"agree": 25, "disagree": 0, "too_close_to_tell": 3}}, "LAK against r²SCAN": {"on_each_member's_sign": {"agree": 8, "disagree": 0}, "on_each_pair's_order": {"agree": 26, "disagree": 0, "too_close_to_tell": 2}, "mean_difference": 0.00225, "mean_absolute_difference_as_percent_of_the_mean_size": 4.2, "mean_absolute_difference_in_changes_between_members_as_percent_of_their_mean_size": 5.3}, "HSE06 against r²SCAN": {"on_each_member's_sign": {"agree": 8, "disagree": 0}, "on_each_pair's_order": {"agree": 25, "disagree": 0, "too_close_to_tell": 3}, "mean_difference": 0.00175, "mean_absolute_difference_as_percent_of_the_mean_size": 3.3, "mean_absolute_difference_in_changes_between_members_as_percent_of_their_mean_size": 5.3}}}, {"quantity": "the size of ²H's C_Q at a hydroxyl's H at charge +2, in MHz", "methods_and_checks": ["Plane-wave PAW DFT in VASP 6.6.1, with the potentials In_d, Ga_d_GW, Zn, O and H, at 450 eV, in a periodic amorphous cell of about 72 metal atoms, made self-consistent at the one k-point (¼, ¼, ¼). Each run begins with a rough one in PBEsol, which in a charged cell gives a BRMIX warning, as it starts from neutral atoms. Every run is a single point at a structure that r²SCAN relaxed in our DFT code, in a cell that a learned potential had quenched. A defect's structure is a minimum from a search about one site. It needn't be the lowest there, nor its charge the stable one. The cell has one defect for about 100 O, and a uniform background cancels any charge. Its O are matched to the perfect film's by the least movement, which also names any vacant site, and a distance from the defect is from the nearest of that site and its H. r²SCAN and LAK are meta-GGAs, and HSE06 is a screened hybrid. A quadrupole coupling, as NMR sees it, is C_Q = eQV_zz/h, where V_zz is the largest principal value in size of the electric field gradient at the nucleus, with the atoms at rest and no spin. η is that tensor's asymmetry, from 0 to 1, and near 1 the sign of C_Q means little. Q is 2.85783 for ²H, −25.58 for ¹⁷O, 772 for ¹¹⁵In, 107 for ⁷¹Ga and 122 for ⁶⁷Zn, in mb (Pyykkö, Mol. Phys. 116, 1328, 2018), the last good to 8%. The cores are frozen, so their polarisation is left out. The atoms described are any H, any hydroxyl's O, the nearest metal to any H on metal and, where electrons are trapped, the nearby metal or pair of metals whose spheres gain most s electrons in r²SCAN. Beside an H, those must also match the metals that hold the electrons in our DFT code. If that leaves no O or no metal, the most changed one is added, which is that within 4 Å whose 1s level the defect moves most, up or down. In, Ga and Zn count as bonded to O within 2.65, 2.35 and 2.5 Å, and to H within 2.45, 2.2 and 2.25, and H to O within 1.3. Against PySCF's r²SCAN with all electrons in 11 small molecules, the gradients at In, Ga and Zn were on average 10 to 12% too small with the usual potentials, and 2 to 4% with semicore ones, which free the next s and p shells. With either they were about 4% too small at O, and 3% too large at H. In four cells of amorphous InGaZnO₄, semicore potentials raised In's by 10%, Ga's by 9% and Zn's by 4%. No value here is corrected for that. In five defects' cells with the usual potentials, a cutoff of 600 eV or four k-points moved an element's in r²SCAN by under 1% on average. No larger cell was tried, and no second code has repeated a film. Against seven measured couplings of Zn, Ga and O in crystalline oxides and hydroxides, r²SCAN's median miss was 20%, which misses our bar of 15%, LAK's 20% and HSE06's 18%. r²SCAN's were 20 to 26% too small at three Ga, 43% at the one Zn, and up to 17% too large at three O. With semicore potentials, which we tried afterwards, its median miss was 18%. We found none at In or H, or in a film."], "members": [{"member": "cell 1, site 108, H 168 (In2)", "r²SCAN": 0.304, "LAK": 0.305, "HSE06": 0.305}, {"member": "cell 2, site 93, H 168 (In3)", "r²SCAN": 0.255, "LAK": 0.254, "HSE06": 0.256}, {"member": "cell 3, site 109, H 168 (In3)", "r²SCAN": 0.216, "LAK": 0.214, "HSE06": 0.216}, {"member": "cell 4, site 82, H 168 (In3)", "note": "Its form leaves a lasting rearrangement of the film.", "r²SCAN": 0.139, "LAK": 0.135, "HSE06": 0.139}, {"member": "cell 5, site 156, H 168 (InZn)", "r²SCAN": 0.26, "LAK": 0.26, "HSE06": 0.262}, {"member": "cell 6, site 77, H 168 (In2Zn)", "r²SCAN": 0.293, "LAK": 0.294, "HSE06": 0.295}, {"member": "cell 7, site 147, H 168 (In2Zn)", "r²SCAN": 0.29, "LAK": 0.29, "HSE06": 0.292}, {"member": "cell 8, site 105, H 168 (In2)", "note": "Its form leaves a lasting rearrangement of the film.", "r²SCAN": 0.23, "LAK": 0.229, "HSE06": 0.232}], "agreement": {"margin": 0.002, "all methods": {"on_each_member's_sign": {"agree": 8, "disagree": 0}, "on_each_pair's_order": {"agree": 28, "disagree": 0}}, "LAK against r²SCAN": {"on_each_member's_sign": {"agree": 8, "disagree": 0}, "on_each_pair's_order": {"agree": 28, "disagree": 0}, "mean_difference": -0.00075, "mean_absolute_difference_as_percent_of_the_mean_size": 0.5, "mean_absolute_difference_in_changes_between_members_as_percent_of_their_mean_size": 3.1}, "HSE06 against r²SCAN": {"on_each_member's_sign": {"agree": 8, "disagree": 0}, "on_each_pair's_order": {"agree": 28, "disagree": 0}, "mean_difference": 0.00125, "mean_absolute_difference_as_percent_of_the_mean_size": 0.5, "mean_absolute_difference_in_changes_between_members_as_percent_of_their_mean_size": 1.6}}}, {"quantity": "the size of ¹⁷O's C_Q at a hydroxyl's O at charge +2, in MHz", "methods_and_checks": ["Plane-wave PAW DFT in VASP 6.6.1, with the potentials In_d, Ga_d_GW, Zn, O and H, at 450 eV, in a periodic amorphous cell of about 72 metal atoms, made self-consistent at the one k-point (¼, ¼, ¼). Each run begins with a rough one in PBEsol, which in a charged cell gives a BRMIX warning, as it starts from neutral atoms. Every run is a single point at a structure that r²SCAN relaxed in our DFT code, in a cell that a learned potential had quenched. A defect's structure is a minimum from a search about one site. It needn't be the lowest there, nor its charge the stable one. The cell has one defect for about 100 O, and a uniform background cancels any charge. Its O are matched to the perfect film's by the least movement, which also names any vacant site, and a distance from the defect is from the nearest of that site and its H. r²SCAN and LAK are meta-GGAs, and HSE06 is a screened hybrid. A quadrupole coupling, as NMR sees it, is C_Q = eQV_zz/h, where V_zz is the largest principal value in size of the electric field gradient at the nucleus, with the atoms at rest and no spin. η is that tensor's asymmetry, from 0 to 1, and near 1 the sign of C_Q means little. Q is 2.85783 for ²H, −25.58 for ¹⁷O, 772 for ¹¹⁵In, 107 for ⁷¹Ga and 122 for ⁶⁷Zn, in mb (Pyykkö, Mol. Phys. 116, 1328, 2018), the last good to 8%. The cores are frozen, so their polarisation is left out. The atoms described are any H, any hydroxyl's O, the nearest metal to any H on metal and, where electrons are trapped, the nearby metal or pair of metals whose spheres gain most s electrons in r²SCAN. Beside an H, those must also match the metals that hold the electrons in our DFT code. If that leaves no O or no metal, the most changed one is added, which is that within 4 Å whose 1s level the defect moves most, up or down. In, Ga and Zn count as bonded to O within 2.65, 2.35 and 2.5 Å, and to H within 2.45, 2.2 and 2.25, and H to O within 1.3. Against PySCF's r²SCAN with all electrons in 11 small molecules, the gradients at In, Ga and Zn were on average 10 to 12% too small with the usual potentials, and 2 to 4% with semicore ones, which free the next s and p shells. With either they were about 4% too small at O, and 3% too large at H. In four cells of amorphous InGaZnO₄, semicore potentials raised In's by 10%, Ga's by 9% and Zn's by 4%. No value here is corrected for that. In five defects' cells with the usual potentials, a cutoff of 600 eV or four k-points moved an element's in r²SCAN by under 1% on average. No larger cell was tried, and no second code has repeated a film. Against seven measured couplings of Zn, Ga and O in crystalline oxides and hydroxides, r²SCAN's median miss was 20%, which misses our bar of 15%, LAK's 20% and HSE06's 18%. r²SCAN's were 20 to 26% too small at three Ga, 43% at the one Zn, and up to 17% too large at three O. With semicore potentials, which we tried afterwards, its median miss was 18%. We found none at In or H, or in a film."], "members": [{"member": "cell 1, site 108, O 157 (In2)", "r²SCAN": 6.31, "LAK": 6.61, "HSE06": 6.32}, {"member": "cell 2, site 93, O 90 (In3)", "r²SCAN": 6.26, "LAK": 6.59, "HSE06": 6.22}, {"member": "cell 3, site 109, O 131 (In3)", "r²SCAN": 4.12, "LAK": 4.44, "HSE06": 4.13}, {"member": "cell 4, site 82, O 82 (In3)", "note": "Its form leaves a lasting rearrangement of the film.", "r²SCAN": 3.18, "LAK": 3.17, "HSE06": 3.31}, {"member": "cell 5, site 156, O 85 (InZn)", "r²SCAN": 5.62, "LAK": 5.65, "HSE06": 5.81}, {"member": "cell 6, site 77, O 84 (In2Zn)", "r²SCAN": 6.13, "LAK": 6.45, "HSE06": 6.16}, {"member": "cell 7, site 147, O 89 (In2Zn)", "r²SCAN": 5.87, "LAK": 6.22, "HSE06": 5.86}, {"member": "cell 8, site 105, O 140 (In2)", "note": "Its form leaves a lasting rearrangement of the film.", "r²SCAN": 5.75, "LAK": 5.57, "HSE06": 6.01}], "agreement": {"margin": 0.02, "all methods": {"on_each_member's_sign": {"agree": 8, "disagree": 0}, "on_each_pair's_order": {"agree": 25, "disagree": 2, "too_close_to_tell": 1}}, "LAK against r²SCAN": {"on_each_member's_sign": {"agree": 8, "disagree": 0}, "on_each_pair's_order": {"agree": 26, "disagree": 1, "too_close_to_tell": 1}, "mean_difference": 0.183, "mean_absolute_difference_as_percent_of_the_mean_size": 4.3, "mean_absolute_difference_in_changes_between_members_as_percent_of_their_mean_size": 18.4}, "HSE06 against r²SCAN": {"on_each_member's_sign": {"agree": 8, "disagree": 0}, "on_each_pair's_order": {"agree": 27, "disagree": 1}, "mean_difference": 0.0725, "mean_absolute_difference_as_percent_of_the_mean_size": 1.6, "mean_absolute_difference_in_changes_between_members_as_percent_of_their_mean_size": 10.2}}}, {"quantity": "the size of ¹⁷O's C_Q at the most changed O within 4 Å at charge 0, in MHz", "methods_and_checks": ["Plane-wave PAW DFT in VASP 6.6.1, with the potentials In_d, Ga_d_GW, Zn, O and H, at 450 eV, in a periodic amorphous cell of about 72 metal atoms, made self-consistent at the one k-point (¼, ¼, ¼). Each run begins with a rough one in PBEsol, which in a charged cell gives a BRMIX warning, as it starts from neutral atoms. Every run is a single point at a structure that r²SCAN relaxed in our DFT code, in a cell that a learned potential had quenched. A defect's structure is a minimum from a search about one site. It needn't be the lowest there, nor its charge the stable one. The cell has one defect for about 100 O, and a uniform background cancels any charge. Its O are matched to the perfect film's by the least movement, which also names any vacant site, and a distance from the defect is from the nearest of that site and its H. r²SCAN and LAK are meta-GGAs, and HSE06 is a screened hybrid. A quadrupole coupling, as NMR sees it, is C_Q = eQV_zz/h, where V_zz is the largest principal value in size of the electric field gradient at the nucleus, with the atoms at rest and no spin. η is that tensor's asymmetry, from 0 to 1, and near 1 the sign of C_Q means little. Q is 2.85783 for ²H, −25.58 for ¹⁷O, 772 for ¹¹⁵In, 107 for ⁷¹Ga and 122 for ⁶⁷Zn, in mb (Pyykkö, Mol. Phys. 116, 1328, 2018), the last good to 8%. The cores are frozen, so their polarisation is left out. The atoms described are any H, any hydroxyl's O, the nearest metal to any H on metal and, where electrons are trapped, the nearby metal or pair of metals whose spheres gain most s electrons in r²SCAN. Beside an H, those must also match the metals that hold the electrons in our DFT code. If that leaves no O or no metal, the most changed one is added, which is that within 4 Å whose 1s level the defect moves most, up or down. In, Ga and Zn count as bonded to O within 2.65, 2.35 and 2.5 Å, and to H within 2.45, 2.2 and 2.25, and H to O within 1.3. Against PySCF's r²SCAN with all electrons in 11 small molecules, the gradients at In, Ga and Zn were on average 10 to 12% too small with the usual potentials, and 2 to 4% with semicore ones, which free the next s and p shells. With either they were about 4% too small at O, and 3% too large at H. In four cells of amorphous InGaZnO₄, semicore potentials raised In's by 10%, Ga's by 9% and Zn's by 4%. No value here is corrected for that. In five defects' cells with the usual potentials, a cutoff of 600 eV or four k-points moved an element's in r²SCAN by under 1% on average. No larger cell was tried, and no second code has repeated a film. Against seven measured couplings of Zn, Ga and O in crystalline oxides and hydroxides, r²SCAN's median miss was 20%, which misses our bar of 15%, LAK's 20% and HSE06's 18%. r²SCAN's were 20 to 26% too small at three Ga, 43% at the one Zn, and up to 17% too large at three O. With semicore potentials, which we tried afterwards, its median miss was 18%. We found none at In or H, or in a film."], "members": [{"member": "cell 1, site 108, O 164 (InZn3)", "r²SCAN": 2.76, "LAK": 2.68, "HSE06": 2.88}, {"member": "cell 2, site 93, O 158 (In3Zn)", "note": "Its form relaxes to another structure in HSE06.", "r²SCAN": 1.77, "LAK": 1.67, "HSE06": 1.87}, {"member": "cell 3, site 109, O 162 (In4)", "note": "Its form leaves a lasting rearrangement of the film.", "r²SCAN": 2.97, "LAK": 2.72, "HSE06": 3.17}, {"member": "cell 4, site 82, O 74 (In3)", "note": "Its form leaves a lasting rearrangement of the film.", "r²SCAN": 2.71, "LAK": 2.53, "HSE06": 2.78}, {"member": "cell 5, site 156, O 103 (In3)", "r²SCAN": 4.8, "LAK": 4.48, "HSE06": 5.01}, {"member": "cell 6, site 77, O 101 (InZn2)", "r²SCAN": 5.34, "LAK": 4.95, "HSE06": 5.58}, {"member": "cell 7, site 147, O 154 (In2Zn)", "r²SCAN": 4.39, "LAK": 3.94, "HSE06": 4.7}, {"member": "cell 8, site 105, O 160 (In4)", "r²SCAN": 1.98, "LAK": 1.81, "HSE06": 2.1}], "agreement": {"margin": 0.02, "all methods": {"on_each_member's_sign": {"agree": 8, "disagree": 0}, "on_each_pair's_order": {"agree": 28, "disagree": 0}}, "LAK against r²SCAN": {"on_each_member's_sign": {"agree": 8, "disagree": 0}, "on_each_pair's_order": {"agree": 28, "disagree": 0}, "mean_difference": -0.242, "mean_absolute_difference_as_percent_of_the_mean_size": 7.3, "mean_absolute_difference_in_changes_between_members_as_percent_of_their_mean_size": 10.3}, "HSE06 against r²SCAN": {"on_each_member's_sign": {"agree": 8, "disagree": 0}, "on_each_pair's_order": {"agree": 28, "disagree": 0}, "mean_difference": 0.171, "mean_absolute_difference_as_percent_of_the_mean_size": 5.1, "mean_absolute_difference_in_changes_between_members_as_percent_of_their_mean_size": 6.2}}}, {"quantity": "the size of ⁶⁷Zn's C_Q at the nearest metal to an H on metal at charge 0, in MHz", "methods_and_checks": ["Plane-wave PAW DFT in VASP 6.6.1, with the potentials In_d, Ga_d_GW, Zn, O and H, at 450 eV, in a periodic amorphous cell of about 72 metal atoms, made self-consistent at the one k-point (¼, ¼, ¼). Each run begins with a rough one in PBEsol, which in a charged cell gives a BRMIX warning, as it starts from neutral atoms. Every run is a single point at a structure that r²SCAN relaxed in our DFT code, in a cell that a learned potential had quenched. A defect's structure is a minimum from a search about one site. It needn't be the lowest there, nor its charge the stable one. The cell has one defect for about 100 O, and a uniform background cancels any charge. Its O are matched to the perfect film's by the least movement, which also names any vacant site, and a distance from the defect is from the nearest of that site and its H. r²SCAN and LAK are meta-GGAs, and HSE06 is a screened hybrid. A quadrupole coupling, as NMR sees it, is C_Q = eQV_zz/h, where V_zz is the largest principal value in size of the electric field gradient at the nucleus, with the atoms at rest and no spin. η is that tensor's asymmetry, from 0 to 1, and near 1 the sign of C_Q means little. Q is 2.85783 for ²H, −25.58 for ¹⁷O, 772 for ¹¹⁵In, 107 for ⁷¹Ga and 122 for ⁶⁷Zn, in mb (Pyykkö, Mol. Phys. 116, 1328, 2018), the last good to 8%. The cores are frozen, so their polarisation is left out. The atoms described are any H, any hydroxyl's O, the nearest metal to any H on metal and, where electrons are trapped, the nearby metal or pair of metals whose spheres gain most s electrons in r²SCAN. Beside an H, those must also match the metals that hold the electrons in our DFT code. If that leaves no O or no metal, the most changed one is added, which is that within 4 Å whose 1s level the defect moves most, up or down. In, Ga and Zn count as bonded to O within 2.65, 2.35 and 2.5 Å, and to H within 2.45, 2.2 and 2.25, and H to O within 1.3. Against PySCF's r²SCAN with all electrons in 11 small molecules, the gradients at In, Ga and Zn were on average 10 to 12% too small with the usual potentials, and 2 to 4% with semicore ones, which free the next s and p shells. With either they were about 4% too small at O, and 3% too large at H. In four cells of amorphous InGaZnO₄, semicore potentials raised In's by 10%, Ga's by 9% and Zn's by 4%. No value here is corrected for that. In five defects' cells with the usual potentials, a cutoff of 600 eV or four k-points moved an element's in r²SCAN by under 1% on average. No larger cell was tried, and no second code has repeated a film. Against seven measured couplings of Zn, Ga and O in crystalline oxides and hydroxides, r²SCAN's median miss was 20%, which misses our bar of 15%, LAK's 20% and HSE06's 18%. r²SCAN's were 20 to 26% too small at three Ga, 43% at the one Zn, and up to 17% too large at three O. With semicore potentials, which we tried afterwards, its median miss was 18%. We found none at In or H, or in a film."], "members": [{"member": "cell 1, site 108, Zn 66 (4 O and 1 H)", "r²SCAN": 20.5, "LAK": 20.9, "HSE06": 21.3}, {"member": "cell 1, site 108, Zn 69 (3 O and 1 H)", "r²SCAN": 29.1, "LAK": 29.5, "HSE06": 29.5}, {"member": "cell 4, site 82, Zn 59 (3 O and 1 H)", "note": "Its form leaves a lasting rearrangement of the film.", "r²SCAN": 16.3, "LAK": 16.5, "HSE06": 16.6}, {"member": "cell 6, site 77, Zn 71 (3 O and 1 H)", "r²SCAN": 31.1, "LAK": 31.7, "HSE06": 33.0}], "agreement": {"margin": 0.2, "all methods": {"on_each_member's_sign": {"agree": 4, "disagree": 0}, "on_each_pair's_order": {"agree": 6, "disagree": 0}}, "LAK against r²SCAN": {"on_each_member's_sign": {"agree": 4, "disagree": 0}, "on_each_pair's_order": {"agree": 6, "disagree": 0}, "mean_difference": 0.4, "mean_absolute_difference_as_percent_of_the_mean_size": 1.6, "mean_absolute_difference_in_changes_between_members_as_percent_of_their_mean_size": 2.3}, "HSE06 against r²SCAN": {"on_each_member's_sign": {"agree": 4, "disagree": 0}, "on_each_pair's_order": {"agree": 6, "disagree": 0}, "mean_difference": 0.85, "mean_absolute_difference_as_percent_of_the_mean_size": 3.5, "mean_absolute_difference_in_changes_between_members_as_percent_of_their_mean_size": 9.8}}}, {"quantity": "the size of ⁶⁷Zn's C_Q at the nearest metal to an H on metal at charge +2, in MHz", "methods_and_checks": ["Plane-wave PAW DFT in VASP 6.6.1, with the potentials In_d, Ga_d_GW, Zn, O and H, at 450 eV, in a periodic amorphous cell of about 72 metal atoms, made self-consistent at the one k-point (¼, ¼, ¼). Each run begins with a rough one in PBEsol, which in a charged cell gives a BRMIX warning, as it starts from neutral atoms. Every run is a single point at a structure that r²SCAN relaxed in our DFT code, in a cell that a learned potential had quenched. A defect's structure is a minimum from a search about one site. It needn't be the lowest there, nor its charge the stable one. The cell has one defect for about 100 O, and a uniform background cancels any charge. Its O are matched to the perfect film's by the least movement, which also names any vacant site, and a distance from the defect is from the nearest of that site and its H. r²SCAN and LAK are meta-GGAs, and HSE06 is a screened hybrid. A quadrupole coupling, as NMR sees it, is C_Q = eQV_zz/h, where V_zz is the largest principal value in size of the electric field gradient at the nucleus, with the atoms at rest and no spin. η is that tensor's asymmetry, from 0 to 1, and near 1 the sign of C_Q means little. Q is 2.85783 for ²H, −25.58 for ¹⁷O, 772 for ¹¹⁵In, 107 for ⁷¹Ga and 122 for ⁶⁷Zn, in mb (Pyykkö, Mol. Phys. 116, 1328, 2018), the last good to 8%. The cores are frozen, so their polarisation is left out. The atoms described are any H, any hydroxyl's O, the nearest metal to any H on metal and, where electrons are trapped, the nearby metal or pair of metals whose spheres gain most s electrons in r²SCAN. Beside an H, those must also match the metals that hold the electrons in our DFT code. If that leaves no O or no metal, the most changed one is added, which is that within 4 Å whose 1s level the defect moves most, up or down. In, Ga and Zn count as bonded to O within 2.65, 2.35 and 2.5 Å, and to H within 2.45, 2.2 and 2.25, and H to O within 1.3. Against PySCF's r²SCAN with all electrons in 11 small molecules, the gradients at In, Ga and Zn were on average 10 to 12% too small with the usual potentials, and 2 to 4% with semicore ones, which free the next s and p shells. With either they were about 4% too small at O, and 3% too large at H. In four cells of amorphous InGaZnO₄, semicore potentials raised In's by 10%, Ga's by 9% and Zn's by 4%. No value here is corrected for that. In five defects' cells with the usual potentials, a cutoff of 600 eV or four k-points moved an element's in r²SCAN by under 1% on average. No larger cell was tried, and no second code has repeated a film. Against seven measured couplings of Zn, Ga and O in crystalline oxides and hydroxides, r²SCAN's median miss was 20%, which misses our bar of 15%, LAK's 20% and HSE06's 18%. r²SCAN's were 20 to 26% too small at three Ga, 43% at the one Zn, and up to 17% too large at three O. With semicore potentials, which we tried afterwards, its median miss was 18%. We found none at In or H, or in a film."], "members": [{"member": "cell 1, site 108, Zn 66 (4 O and 1 H)", "r²SCAN": 14.8, "LAK": 15.0, "HSE06": 15.1}, {"member": "cell 6, site 77, Zn 71 (3 O and 1 H)", "r²SCAN": 16.4, "LAK": 16.7, "HSE06": 17.2}], "agreement": {"margin": 0.2, "all methods": {"on_each_member's_sign": {"agree": 2, "disagree": 0}, "on_each_pair's_order": {"agree": 1, "disagree": 0}}, "LAK against r²SCAN": {"on_each_member's_sign": {"agree": 2, "disagree": 0}, "on_each_pair's_order": {"agree": 1, "disagree": 0}, "mean_difference": 0.25, "mean_absolute_difference_as_percent_of_the_mean_size": 1.6, "mean_absolute_difference_in_changes_between_members_as_percent_of_their_mean_size": 6.3}, "HSE06 against r²SCAN": {"on_each_member's_sign": {"agree": 2, "disagree": 0}, "on_each_pair's_order": {"agree": 1, "disagree": 0}, "mean_difference": 0.55, "mean_absolute_difference_as_percent_of_the_mean_size": 3.5, "mean_absolute_difference_in_changes_between_members_as_percent_of_their_mean_size": 31.3}}}, {"quantity": "the size of ¹¹⁵In's C_Q at the nearest metal to an H on metal at charge 0, in MHz", "methods_and_checks": ["Plane-wave PAW DFT in VASP 6.6.1, with the potentials In_d, Ga_d_GW, Zn, O and H, at 450 eV, in a periodic amorphous cell of about 72 metal atoms, made self-consistent at the one k-point (¼, ¼, ¼). Each run begins with a rough one in PBEsol, which in a charged cell gives a BRMIX warning, as it starts from neutral atoms. Every run is a single point at a structure that r²SCAN relaxed in our DFT code, in a cell that a learned potential had quenched. A defect's structure is a minimum from a search about one site. It needn't be the lowest there, nor its charge the stable one. The cell has one defect for about 100 O, and a uniform background cancels any charge. Its O are matched to the perfect film's by the least movement, which also names any vacant site, and a distance from the defect is from the nearest of that site and its H. r²SCAN and LAK are meta-GGAs, and HSE06 is a screened hybrid. A quadrupole coupling, as NMR sees it, is C_Q = eQV_zz/h, where V_zz is the largest principal value in size of the electric field gradient at the nucleus, with the atoms at rest and no spin. η is that tensor's asymmetry, from 0 to 1, and near 1 the sign of C_Q means little. Q is 2.85783 for ²H, −25.58 for ¹⁷O, 772 for ¹¹⁵In, 107 for ⁷¹Ga and 122 for ⁶⁷Zn, in mb (Pyykkö, Mol. Phys. 116, 1328, 2018), the last good to 8%. The cores are frozen, so their polarisation is left out. The atoms described are any H, any hydroxyl's O, the nearest metal to any H on metal and, where electrons are trapped, the nearby metal or pair of metals whose spheres gain most s electrons in r²SCAN. Beside an H, those must also match the metals that hold the electrons in our DFT code. If that leaves no O or no metal, the most changed one is added, which is that within 4 Å whose 1s level the defect moves most, up or down. In, Ga and Zn count as bonded to O within 2.65, 2.35 and 2.5 Å, and to H within 2.45, 2.2 and 2.25, and H to O within 1.3. Against PySCF's r²SCAN with all electrons in 11 small molecules, the gradients at In, Ga and Zn were on average 10 to 12% too small with the usual potentials, and 2 to 4% with semicore ones, which free the next s and p shells. With either they were about 4% too small at O, and 3% too large at H. In four cells of amorphous InGaZnO₄, semicore potentials raised In's by 10%, Ga's by 9% and Zn's by 4%. No value here is corrected for that. In five defects' cells with the usual potentials, a cutoff of 600 eV or four k-points moved an element's in r²SCAN by under 1% on average. No larger cell was tried, and no second code has repeated a film. Against seven measured couplings of Zn, Ga and O in crystalline oxides and hydroxides, r²SCAN's median miss was 20%, which misses our bar of 15%, LAK's 20% and HSE06's 18%. r²SCAN's were 20 to 26% too small at three Ga, 43% at the one Zn, and up to 17% too large at three O. With semicore potentials, which we tried afterwards, its median miss was 18%. We found none at In or H, or in a film."], "members": [{"member": "cell 2, site 93, In 2 (5 O and 1 H)", "note": "Its form relaxes to another structure in HSE06.", "r²SCAN": 396.0, "LAK": 393.0, "HSE06": 412.0}, {"member": "cell 2, site 93, In 45 (5 O and 1 H)", "note": "Its form relaxes to another structure in HSE06.", "r²SCAN": 378.0, "LAK": 376.0, "HSE06": 396.0}, {"member": "cell 3, site 109, In 24 (3 O and 2 H)", "note": "Its form leaves a lasting rearrangement of the film.", "r²SCAN": 111.0, "LAK": 110.0, "HSE06": 116.0}, {"member": "cell 3, site 109, In 8 (4 O and 1 H)", "note": "Its form leaves a lasting rearrangement of the film.", "r²SCAN": 197.0, "LAK": 196.0, "HSE06": 204.0}, {"member": "cell 4, site 82, In 12 (4 O and 1 H)", "note": "Its form leaves a lasting rearrangement of the film.", "r²SCAN": 242.0, "LAK": 241.0, "HSE06": 251.0}, {"member": "cell 5, site 156, In 31 (4 O and 1 H)", "r²SCAN": 216.0, "LAK": 212.0, "HSE06": 222.0}, {"member": "cell 5, site 156, In 4 (4 O and 1 H)", "r²SCAN": 259.0, "LAK": 258.0, "HSE06": 268.0}, {"member": "cell 6, site 77, In 41 (4 O and 1 H)", "r²SCAN": 262.0, "LAK": 258.0, "HSE06": 273.0}, {"member": "cell 7, site 147, In 13 (4 O and 1 H)", "r²SCAN": 65.0, "LAK": 65.0, "HSE06": 64.0}, {"member": "cell 7, site 147, In 9 (5 O and 1 H)", "r²SCAN": 210.0, "LAK": 210.0, "HSE06": 221.0}, {"member": "cell 8, site 105, In 2 (5 O and 1 H)", "r²SCAN": 197.0, "LAK": 198.0, "HSE06": 203.0}, {"member": "cell 8, site 105, In 40 (5 O and 1 H)", "r²SCAN": 353.0, "LAK": 352.0, "HSE06": 369.0}], "agreement": {"margin": 2.0, "all methods": {"on_each_member's_sign": {"agree": 12, "disagree": 0}, "on_each_pair's_order": {"agree": 63, "disagree": 0, "too_close_to_tell": 3}}, "LAK against r²SCAN": {"on_each_member's_sign": {"agree": 12, "disagree": 0}, "on_each_pair's_order": {"agree": 63, "disagree": 0, "too_close_to_tell": 3}, "mean_difference": -1.42, "mean_absolute_difference_as_percent_of_the_mean_size": 0.7, "mean_absolute_difference_in_changes_between_members_as_percent_of_their_mean_size": 1.5}, "HSE06 against r²SCAN": {"on_each_member's_sign": {"agree": 12, "disagree": 0}, "on_each_pair's_order": {"agree": 64, "disagree": 0, "too_close_to_tell": 2}, "mean_difference": 9.42, "mean_absolute_difference_as_percent_of_the_mean_size": 4.0, "mean_absolute_difference_in_changes_between_members_as_percent_of_their_mean_size": 5.4}}}, {"quantity": "the size of ¹¹⁵In's C_Q at the nearest metal to an H on metal at charge +2, in MHz", "methods_and_checks": ["Plane-wave PAW DFT in VASP 6.6.1, with the potentials In_d, Ga_d_GW, Zn, O and H, at 450 eV, in a periodic amorphous cell of about 72 metal atoms, made self-consistent at the one k-point (¼, ¼, ¼). Each run begins with a rough one in PBEsol, which in a charged cell gives a BRMIX warning, as it starts from neutral atoms. Every run is a single point at a structure that r²SCAN relaxed in our DFT code, in a cell that a learned potential had quenched. A defect's structure is a minimum from a search about one site. It needn't be the lowest there, nor its charge the stable one. The cell has one defect for about 100 O, and a uniform background cancels any charge. Its O are matched to the perfect film's by the least movement, which also names any vacant site, and a distance from the defect is from the nearest of that site and its H. r²SCAN and LAK are meta-GGAs, and HSE06 is a screened hybrid. A quadrupole coupling, as NMR sees it, is C_Q = eQV_zz/h, where V_zz is the largest principal value in size of the electric field gradient at the nucleus, with the atoms at rest and no spin. η is that tensor's asymmetry, from 0 to 1, and near 1 the sign of C_Q means little. Q is 2.85783 for ²H, −25.58 for ¹⁷O, 772 for ¹¹⁵In, 107 for ⁷¹Ga and 122 for ⁶⁷Zn, in mb (Pyykkö, Mol. Phys. 116, 1328, 2018), the last good to 8%. The cores are frozen, so their polarisation is left out. The atoms described are any H, any hydroxyl's O, the nearest metal to any H on metal and, where electrons are trapped, the nearby metal or pair of metals whose spheres gain most s electrons in r²SCAN. Beside an H, those must also match the metals that hold the electrons in our DFT code. If that leaves no O or no metal, the most changed one is added, which is that within 4 Å whose 1s level the defect moves most, up or down. In, Ga and Zn count as bonded to O within 2.65, 2.35 and 2.5 Å, and to H within 2.45, 2.2 and 2.25, and H to O within 1.3. Against PySCF's r²SCAN with all electrons in 11 small molecules, the gradients at In, Ga and Zn were on average 10 to 12% too small with the usual potentials, and 2 to 4% with semicore ones, which free the next s and p shells. With either they were about 4% too small at O, and 3% too large at H. In four cells of amorphous InGaZnO₄, semicore potentials raised In's by 10%, Ga's by 9% and Zn's by 4%. No value here is corrected for that. In five defects' cells with the usual potentials, a cutoff of 600 eV or four k-points moved an element's in r²SCAN by under 1% on average. No larger cell was tried, and no second code has repeated a film. Against seven measured couplings of Zn, Ga and O in crystalline oxides and hydroxides, r²SCAN's median miss was 20%, which misses our bar of 15%, LAK's 20% and HSE06's 18%. r²SCAN's were 20 to 26% too small at three Ga, 43% at the one Zn, and up to 17% too large at three O. With semicore potentials, which we tried afterwards, its median miss was 18%. We found none at In or H, or in a film."], "members": [{"member": "cell 2, site 93, In 2 (5 O and 1 H)", "r²SCAN": 358.0, "LAK": 356.0, "HSE06": 373.0}, {"member": "cell 3, site 109, In 24 (4 O and 1 H)", "r²SCAN": 211.0, "LAK": 213.0, "HSE06": 223.0}, {"member": "cell 4, site 82, In 31 (5 O and 1 H)", "note": "Its form leaves a lasting rearrangement of the film.", "r²SCAN": 181.0, "LAK": 180.0, "HSE06": 190.0}, {"member": "cell 5, site 156, In 31 (4 O and 1 H)", "r²SCAN": 241.0, "LAK": 237.0, "HSE06": 251.0}, {"member": "cell 7, site 147, In 9 (5 O and 1 H)", "r²SCAN": 198.0, "LAK": 197.0, "HSE06": 208.0}, {"member": "cell 8, site 105, In 2 (5 O and 1 H)", "note": "Its form leaves a lasting rearrangement of the film.", "r²SCAN": 218.0, "LAK": 219.0, "HSE06": 225.0}], "agreement": {"margin": 2.0, "all methods": {"on_each_member's_sign": {"agree": 6, "disagree": 0}, "on_each_pair's_order": {"agree": 14, "disagree": 0, "too_close_to_tell": 1}}, "LAK against r²SCAN": {"on_each_member's_sign": {"agree": 6, "disagree": 0}, "on_each_pair's_order": {"agree": 15, "disagree": 0}, "mean_difference": -0.833, "mean_absolute_difference_as_percent_of_the_mean_size": 0.8, "mean_absolute_difference_in_changes_between_members_as_percent_of_their_mean_size": 3.8}, "HSE06 against r²SCAN": {"on_each_member's_sign": {"agree": 6, "disagree": 0}, "on_each_pair's_order": {"agree": 14, "disagree": 0, "too_close_to_tell": 1}, "mean_difference": 10.5, "mean_absolute_difference_as_percent_of_the_mean_size": 4.5, "mean_absolute_difference_in_changes_between_members_as_percent_of_their_mean_size": 4.8}}}]}